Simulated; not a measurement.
{"material": "amorphous Ge₄₁As₂₀Sn₈Te₃₁", "nominal_atomic_percent": {"As": 20.0, "Ge": 41.0, "Sn": 8.0, "Te": 31.0}, "how_its_cells_were_made": "A learned potential (a NEP) cooled 6 melts of about 100 atoms (starting temperature 1200 K) at 0.7 K/ps, under 0.3 GPa, and another, PET-MAD, annealed them. VASP, in r²SCAN+rVV10 without spin, then relaxed each glass's atoms and volume at 0 K. The melts were cooled under a load, which was chosen to bring six trial glasses near their measured densities. So fast a quench leaves more disorder than a real glass has, and the composition may really crystallise or unmix.", "cell": "Number 5 of 6. One cell's values scatter about the glass's.", "atoms_in_the_cell": {"As": 20, "Ge": 41, "Sn": 8, "Te": 31}, "structure": {"method": "A learned potential's quench, last relaxed in r²SCAN+rVV10 by our DFT code.", "cubic_cell_side_angstrom": 14.084, "positions_angstrom": {"As": [[2.14, 2.71, 0.09], [9.45, 0.26, 9.18], [8.23, 8.59, 0.3], [3.7, 12.24, 7.82], [6.89, 5.01, 12.51], [11.87, 10.14, 9.77], [4.04, 2.26, 7.42], [1.37, 6.56, 12.6], [10.38, 5.29, 13.41], [1.02, 9.73, 7.41], [11.83, 7.16, 0.0], [1.34, 14.0, 1.95], [3.7, 9.06, 9.97], [7.46, 10.46, 8.15], [4.36, 11.93, 11.49], [13.84, 9.58, 11.16], [0.9, 6.41, 9.53], [5.91, 3.07, 1.4], [11.5, 6.26, 10.36], [4.9, 8.56, 6.23]], "Ge": [[11.33, 4.08, 1.19], [13.25, 5.36, 2.16], [3.47, 11.56, 13.74], [5.78, 2.23, 5.5], [11.18, 10.99, 13.58], [10.81, 0.2, 12.99], [3.73, 6.35, 6.89], [13.14, 9.5, 3.39], [12.81, 8.9, 7.86], [8.8, 7.17, 4.97], [9.99, 1.71, 7.13], [1.53, 4.12, 8.75], [1.42, 13.98, 8.43], [4.58, 0.23, 8.82], [10.34, 8.77, 13.08], [13.48, 11.54, 12.73], [8.28, 3.46, 6.2], [13.15, 0.93, 2.39], [12.19, 5.02, 6.26], [1.04, 6.53, 0.98], [0.62, 0.98, 10.61], [13.15, 7.26, 11.99], [9.46, 9.02, 2.64], [4.18, 0.25, 11.32], [4.25, 4.3, 14.07], [7.46, 12.63, 13.78], [5.0, 10.13, 8.16], [2.39, 7.87, 8.32], [1.32, 12.81, 13.89], [7.51, 4.8, 2.28], [7.74, 8.87, 10.06], [10.23, 8.42, 10.57], [7.06, 0.53, 8.47], [1.55, 4.15, 12.3], [13.13, 0.37, 5.32], [12.89, 6.48, 8.28], [2.1, 0.78, 12.61], [0.96, 8.87, 5.07], [8.2, 6.1, 0.18], [2.65, 3.91, 4.16], [7.42, 8.99, 6.1]], "Sn": [[6.54, 10.1, 12.41], [2.13, 11.32, 9.92], [10.45, 12.12, 7.45], [3.52, 12.98, 5.05], [4.83, 6.49, 11.36], [8.66, 4.89, 10.35], [5.54, 9.37, 2.16], [7.99, 2.52, 13.72]], "Te": [[6.92, 13.89, 5.89], [6.84, 3.2, 8.56], [12.61, 2.15, 14.08], [12.44, 2.54, 7.5], [12.71, 13.4, 10.98], [9.66, 5.67, 7.08], [3.57, 3.88, 10.57], [3.94, 8.99, 13.61], [0.7, 9.1, 1.27], [11.11, 9.64, 5.98], [6.62, 6.7, 8.97], [6.69, 0.57, 12.04], [3.48, 9.77, 4.38], [4.98, 12.26, 1.72], [13.4, 12.67, 7.33], [0.72, 12.34, 3.88], [1.46, 6.31, 5.42], [6.43, 5.96, 4.34], [9.99, 2.06, 11.08], [0.03, 3.31, 3.58], [4.36, 1.78, 3.14], [10.38, 14.0, 5.14], [12.05, 7.03, 3.78], [1.94, 1.32, 6.09], [9.67, 3.51, 3.15], [7.74, 10.67, 4.07], [9.43, 11.96, 11.8], [3.3, 5.75, 2.11], [9.0, 0.2, 1.23], [13.67, 3.41, 10.69], [10.7, 11.42, 2.02]]}}, "density": {"method": "The volume that VASP's r²SCAN+rVV10 gave after the learned potential's quench.", "known_error": "It was about 4% under the measured density in 32 chalcogenide glasses and films.", "g_per_cm3": 5.58}, "thermal_conductivity": {"method": "Calculated by the harmonic theory of Allen and Feldman, in r²SCAN+rVV10 without spin, by our plane-wave PAW DFT code. That relaxed the cell's atoms again at its volume, to 0.003 eV/Å, and found its force constants by perturbation theory, at 300 eV and Γ. They were interpolated to 4×4×4 wavevectors. The long-ranged forces of the Born charges are left out in this cell, where the filled and empty levels at that k-point, which may be a defect's, lie within 0.5 eV, and the levels there are smeared by 0.05 eV. A mode's diffusivity sums its couplings to the others by the heat flux, and we gave that sum's delta function a Gaussian's standard deviation of 0.38 meV, which is four spacings of the lower half of the modes. The modes have Bose–Einstein statistics, and the structure is frozen at every temperature. Anharmonicity, the long free paths of sound waves, any electrons' heat and a film's interfaces are left out.", "known_error": "It usually reads low, and it failed its check on changes. For about 35 chalcogenide glasses and films at room temperature, it gave a median of about 0.75 of the measured value, and 0.6 to 1.15 for eight in ten. Most bulk selenides read about 0.7, as did Ge₂Sb₂Te₅, the best-measured film, while one laboratory's films and two Te-rich glasses mostly read high. It followed the changes among bulk Ge–Ga–Se glasses, but among like tellurides it did worse than assuming none. Other temperatures are unchecked, and many such glasses soften or crystallise below 600 K.", "at_300_k_w_per_m_k": 0.183, "along_x_y_and_z_at_300_k_w_per_m_k": [0.201, 0.175, 0.174], "by_temperature_w_per_m_k": {"100 K": 0.167, "150 K": 0.176, "200 K": 0.18, "250 K": 0.182, "300 K": 0.183, "400 K": 0.184, "500 K": 0.185, "600 K": 0.185}}, "run_times": ["r²SCAN+rVV10 relaxation, perturbation theory and Allen–Feldman sums in our DFT code (100 atoms): 783 s on 16 vCPUs (AMD EPYC)."]}